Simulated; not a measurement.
{"formula": "ZnTiF6", "space_group": "R-3", "property": "point defect", "of": {"defect": "Zn on Ti's site"}, "method": {"name": "r²SCAN supercell at one k-point, searched from several starting structures in PBEsol, relaxed in VASP, given its energies by single points in our DFT code, corrected for its size, and set against HSE06's band edges", "program": "VASP 6.6.1 for the supercells' structures, with our DFT code for their energies, our DFT code for the band edges and the permittivity, and pydefect 0.10.1 for the correction", "known_error": "This sort of defect wasn't checked systematically, but donors' levels deeper than 0.1 eV were 0.4 eV from measured ones on average, and anion vacancies' 0.6 eV, and localised holes were up to 0.8 eV too deep; formation energies were 0.5 eV off for Schottky and Frenkel pairs, nearly all in halides, and a like calculation of neutral oxygen vacancies was 0.8 eV off. All those tests but the oxygen vacancies' had VASP's energies for the supercells, and not our DFT code's. The cells weren't relaxed again in our DFT code, which would usually change the energies only slightly. A capture's relaxation and emission peak are more sensitive to that."}, "notes": ["Charges from +2 to −2 were calculated, in a supercell of 64 atoms whose images lie 10.3 Å apart. There, at one mean-value k-point, away from Γ, VASP relaxed 17 defect structures with PBEsol, and then, with r²SCAN, the best at each charge that the defect held. A relaxation stops, often at its first step in the second functional, once it is predicted to gain under 4 meV more in the first or 8 meV in the second, and that gain is counted. One that runs out of steps may have up to 50 meV left. The size correction (after Kumagai and Oba) uses a static permittivity of 8.3 to 9.2 by axis.", "The remaining notes are on the crystal's structure and ground state.", "The gap of a halide in r²SCAN is typically 25 to 35% too narrow, by our tests."], "caution": "Some of these results are doubtful; see the notes after them.", "values": {"host_band_gap_eV": 6.54, "stable_charges": [0, -1, -2], "further_charges_may_be_stable": true, "transition_levels": [{"charges": "0/-1", "above_valence_band_eV": null, "below_conduction_band_eV": null}, {"charges": "-1/-2", "above_valence_band_eV": 4.06, "below_conduction_band_eV": 2.48, "kind": "hole localised at the defect"}], "formation_energy_with_fermi_level_at_valence_band_top_eV": {"0": null, "-1": 4.65, "-2": 8.71}, "formation_energy_with_fermi_level_in_mid_gap_eV": 1.38, "growth_for_these_energies": {"favours_the_defect": "most", "chemical_potentials_from_elements_at_0_K_eV": {"Zn": -5.59, "Ti": -14.14}, "in_equilibrium_with": ["F₂ gas at 1000 K and 1 bar", "solid ZnF₂ from the Materials Project"]}, "opposite_growth": {"chemical_potentials_from_elements_at_0_K_eV": {"Zn": 0.0, "Ti": -2.92}, "in_equilibrium_with": ["solid TiF₃ from the Materials Project"], "adds_to_formation_energy_eV": 5.63}, "unpaired_electrons": {"0": 2, "-1": 1, "-2": 0}, "capture_of_a_carrier": {"charge_before": -1, "captures": "electron", "zero_phonon_line_eV": 2.48, "relaxation_energy_eV": 1.12, "mean_phonon_energy_meV": 67, "huang_rhys_factor": 16.8, "classical_barrier_to_nonradiative_capture_eV": 0.41, "emission_peak_if_radiative_eV": 1.36, "emission_width_at_300_K_eV": 0.7}}, "structure": {"cell": {"a": 5.147, "c": 13.513}, "sites": [["Zn", "3a", 0, 0, 0], ["Ti", "3b", 0, 0, 0.5], ["F", "18f", 0.0135, 0.4004, 0.2468]], "relaxed_in": "r²SCAN", "starting_structure": "a calculated one from the Materials Project"}, "ground_state": {"method": "r²SCAN", "program": "our DFT code", "energy_above_hull_meV_per_atom": 0, "magnetic_order": "none"}, "notes_on_the_results": {"notes": ["Aligned by the mean electrostatic potential, HSE06's valence-band top lies 1.31 eV below r²SCAN's, and its conduction-band bottom 0.67 eV above r²SCAN's, whose gap is 4.56 eV with the supercell's settings. Unless it is said below, a deep level stays put while those edges move, so its depth changes by that edge's shift.", "The formation energies and levels are from single points in our DFT code with r²SCAN, at the same k-point, on the structures that VASP relaxed: the perfect cell's and the defect's at charges of +2, +1, 0, −1 and −2, and also as the trapped hole distorts it. The elements' energies are our DFT code's too, as the chemical potentials are. The structures, the spins, the orbitals that decide which states count and the relaxation that follows a capture are VASP's. So are r²SCAN's own gap and band edges above, and the energy by which the perfect crystal traps a carrier, which therefore compares only roughly with the energies here.", "At the level (−1/−2) the hole is localised on a single Zn (one with 6 F neighbours). Its energy is taken from the orbital that it empties, in the distorted cell with that orbital filled, since r²SCAN would spread it out, and moves with the valence-band top from r²SCAN to HSE06.", "At a charge of −2, it has 6 F at 2.02 Å, where Ti had 6 F at 1.87 Å. At a charge of 0, with two unpaired electrons and 68% of the atoms' spin on one Zn and six F, it has 6 F at 1.91 Å, where Ti had 6 F at 1.87 Å. At a charge of +1, with one unpaired electron and 70% of the atoms' spin on one Zn and four F, it has 4 F at 1.82 to 1.88 Å, where Ti had 6 F at 1.87 Å (of which 2 F are now 2.25 to 2.82 Å away), and lies 0.7 Å off the site, and one F atom has moved 1.5 Å off its site, and two F have formed a bond of 1.45 Å. At a charge of −1 the defect has the localised hole. 58% of its orbital is on one Zn, with 35% in all on four F nearby. The Zn's 6 bonds to F, of 2.02 Å, shorten by between 0.02 and 0.14 Å.", "At a charge of −1 the defect can capture an electron from the conduction-band bottom, which frees 2.48 eV. The atoms then move, by 1.9 amu^½ Å in mass-weighted distance, and give 1.12 eV to phonons, so the emission peaks at 1.36 eV. Of that relaxation, 0.48 eV is the correction for the cell's size, mostly for the ions' polarisation beyond it. The motion and its forces are only those within the cell. By the forces that set off that motion, the phonons' mean energy is 67 meV, and so the Huang–Rhys factor is 17. That makes the band 0.64 eV wide at half its height in the cold, and 0.70 eV at 300 K. The two states' parabolas cross 0.41 eV up, which is the classical barrier to capture without light. Any error in HSE06's gap passes into these energies. Stiff modes rule the phonons' mean energy, so the Huang–Rhys factor is a lower bound. The electron is taken from its band's edge, though by this method it first traps itself in this crystal, by 1.21 eV, which would lower the zero-phonon line by as much. In our tests in GaN, this method's emission peaks were 0.15 to 0.9 eV too low.", "These further numbers aren't settled. A state at a charge of +2 isn't counted, since this method can't put a further, loosely held hole on the same footing as the trapped first one. If it is counted, then by r²SCAN's own states, at +2, +1, 0, −1 and −2, without the trapped one, (+2/0) lies 0.74 eV above the valence-band top.", "At a charge of 0 the second hole comes out 2.35 eV less deep than the first, but from plain r²SCAN, which tends to spread such carriers. So that charge may well lie lower, and its energy and levels aren't settled. By this method a hole also traps itself in the perfect crystal, by 1.22 eV, so no more than the rest of its depth binds it to the defect. Whether a charge more positive than 0 is stable isn't known, since that turns on an energy that this method can't give.", "These numbers aren't settled, and are only for information. With the Fermi level at the valence-band top, the formation energy came out at 2.50 eV at a charge of +1 and 2.94 eV at 0. Counted from the valence-band top, the runs put the level (+1/0) at 0.44 eV and the level (0/−1) at 1.71 eV.", "F₂ is taken as no richer than at 1000 K and 1 bar, and all else is at 0 K. With the Fermi level less than 2.19 eV below the conduction-band bottom its energy is below zero, so it would form until it had pushed the Fermi level back.", "No charge more negative than −2 was calculated, so any level at which this Zn takes electrons into its own s shell is missing. Each charge's spin was chosen at a k-point that splits degenerate levels, and in PBEsol unless another came close there, so a higher one may be the true one. Only the nearest neighbours are listed, so longer bonds may be left out. HSE06 often makes so wide a gap too narrow, by a few tenths of an eV or, in the widest, by over 2 eV, so levels may lie further from one edge or both than is given, and one just inside the true gap may be missed. The edges' error also passes into the formation energies of charged states, and of those with a shallow or localised carrier.", "The remaining notes are on the crystal's structure and ground state.", "An estimate puts this formula's other structure higher. It rests on a stored DFT result in ABINIT's r²SCAN, shifted by a fit to the scale of our DFT code's r²SCAN. Only the shift depends on a structure that a learned potential relaxed."]}, "run_times": {"this_property": ["Our DFT code, r²SCAN single point (8 atoms, 98 k-points): 4 s on 4 vCPUs (AMD EPYC).", "Our DFT code, HSE06 single point (8 atoms, 4×4×4 k-mesh): 8 s on 16 vCPUs (AMD EPYC).", "Our DFT code, r²SCAN single point with band energies (8 atoms, 6×6×6 k-mesh, bands at 4 k-points): 6 s on 4 vCPUs (Intel Xeon).", "Our DFT code, r²SCAN DFPT Γ-point phonons, permittivity and Born charges with their ground state (8 atoms, 98 k-points, further k-points of its own for the field's response): 15 s on 16 vCPUs (AMD EPYC).", "pydefect, finite-size charge corrections, 23 runs: 2 to 4 s each on 4 vCPUs, summing to 57 s.", "Our DFT code, r²SCAN single point, 7 runs (64 atoms, 1 k-point): from 29 s (charged cell) to 83 s (spin-polarised, charged cell) on 4 vCPUs (Intel Xeon), summing to 5.5 min.", "Our DFT code, r²SCAN single point with band energies (8 atoms, 6×6×6 k-mesh, bands at 18 k-points): 8 s on 4 vCPUs (Intel Xeon).", "Its runs, timed or not, include those on the perfect crystal, and any on an element, but not those behind its hull of competing phases."]}}